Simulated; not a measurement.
{"formula": "KNa2TaO4", "space_group": "I-42m", "property": "band gap", "method": {"name": "HSE06, without phonons or spin–orbit coupling, but for the values that name the coupling", "program": "dft"}, "notes": ["The change that spin–orbit coupling makes to the gap is from HSE06 made self-consistent with it.", "Coordinates of k are in the reciprocal axes of the conventional cell."], "values": {"band_gap_eV": 5.67, "gap_type": "indirect", "valence_top_at": "zone-boundary point k = (0, 0, 1)", "conduction_bottom_at": "Γ", "least_direct_gap_eV": 5.97, "least_direct_gap_at": "Γ", "band_gap_with_spin_orbit_eV": 5.68, "least_direct_gap_with_spin_orbit_eV": 5.96}, "structure": {"cell": {"a": 5.856, "c": 7.474}, "sites": [["K", "2a", 0, 0, 0], ["Na", "4d", 0, 0.5, 0.25], ["Ta", "2b", 0, 0, 0.5], ["O", "8i", 0.1852, 0.1852, 0.3598]], "relaxed_in": "r²SCAN", "starting_structure": "a calculated one from the Alexandria database"}, "ground_state": {"method": "r²SCAN", "program": "dft", "energy_above_hull_meV_per_atom": 39, "band_gap_eV": 4.71, "band_gap_with_spin_orbit_eV": 4.7, "magnetic_order": "none"}, "notes_on_the_results": {"on_the_method": {"known_error": "In our tests on 35 oxides of early transition metals to which it gave over 4 eV, HSE06's gap was always wider than the measured one, mostly an edge of absorption, by 1.0 eV on average."}}, "run_times": {"this_property": ["HSE06 single point with band energies, 2 runs (8 atoms): 4 s (3×3×3 k-mesh, bands at 1 k-point) and 15 s (75 k-points, bands at 4 k-points) on 16 vCPUs (Intel Xeon).", "HSE06+SOC single point with band energies (8 atoms, 3×3×3 k-mesh, bands at 1 k-point): 19 s on 16 vCPUs (Intel Xeon).", "Together these used 10 vCPU-minutes."]}}